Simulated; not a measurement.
{"material": "P4/mmm TiAl(101) on Fm-3m Ni(111)", "family": "joints between two conductors", "design": {"substrate": "Ni", "film": "TiAl", "fit": 1}, "method": "One abrupt interface between two stoichiometric slabs in vacuum, at 0 K, with the film strained to the substrate. Indices are on the axes of each space group's standard setting. Each crystal was relaxed beforehand in r²SCAN+rVV10 in VASP. The learned potential PET-MAD ranked its faces and endings, and with D3 chose the arrangement, and but for magnetic metals and some other magnets set the film's thinning and inner displacements and each slab's far face, which DFT holds as they are. r²SCAN+rVV10 in our DFT code (PAW, 480 eV, dipole correction) relaxed up to 6 Å on each side of the interface, and the same atoms of each slab alone, for up to three pairs of endings. The values are those of the pair with the highest work of separation less the cost of its two cuts, which is the potential's less what the bare slabs gain in DFT.", "check_against_measurements": {"summary": "The works were compared with published values for 30 pairs. The 6 pairs of solid elements, whose values rest on estimated surface energies, were 0.27 J/m² off (root mean square), but the 24 of a metal on a carbide, nitride or boride, mostly measured as liquid drops and then raised by 28% (the median by which the solid metals' calculated surface energies exceed their liquids' measured surface tensions), were 1.3 J/m² too high on average, and their differences hardly beat predicting none (1.15 against 1.26 J/m²). The work functions of 41 faces, nearly all of elements, were 0.31 eV off, and 0.11 eV too low on average. Works between other compounds, and the distance, are unchecked. About a fifth of the library was added after this comparison: most of its magnets, ordered alloys and semimetals, every crystal of over 24 atoms, and those with Pr, Nd or a noble gas.", "properties": {"work of separation": {"bar": "missed, with an error in a change of 1.18 J/m², against a bar of 0.45 and 1.44 for predicting no change", "least_change_taken_as_resolved": "1.45 J/m²"}, "contact potential": {"bar": "missed, with an error in a change of 0.41 eV, against a bar of 0.30 and 0.82 for predicting no change", "least_change_taken_as_resolved": "0.45 eV"}}}, "warnings": ["Nothing tests how far the two crystals would react in time, or whether this interface could be grown. Other faces, endings or oxygen contents can give very different values."], "substrate": {"formula": "Ni", "space_group": "Fm-3m", "lattice_lengths_A": [3.469, 3.469, 3.469], "face": "(111)", "cells_in_the_ending": 1, "outer_planes_before_relaxing": "Ni, Ni at 2.0 Å", "bare_work_function_eV": 4.96}, "film": {"formula": "TiAl", "space_group": "P4/mmm", "lattice_lengths_A": [2.806, 2.806, 4.061], "face": "(101)", "cells_in_the_ending": 1, "outer_planes_before_relaxing": "TiAl, TiAl at 2.3 Å", "on_the_relaxed_bare_face": "each element's outermost atom lies at a depth of 0.0 Å for Al and 0.1 Å for Ti", "note": "The lattice lengths are the unstrained crystal's, and the bare levels the strained film's.", "bare_work_function_eV": 4.42}, "fit": "3 cells of TiAl(101) on 8 of Ni(111), with [10-1] along [10-1], in 41.7 Å² and 78 atoms; the film is strained by +0.9% and −0.6% in the plane and +0.0% along its normal", "values": {"work_of_separation_J_per_m2": 4.74, "shortest_distance_across_A": 2.27, "contact_potential_eV": -0.54}, "standard_errors": {}, "definitions": {"work_of_separation_J_per_m2": "The energy to part the interface into two relaxed slabs, with the film still strained.", "shortest_distance_across_A": "The shortest distance between an atom of the substrate and one of the film.", "contact_potential_eV": "The film's work function less the substrate's, on the bare faces that join."}, "search": ["the learned potential PET-MAD, with D3's dispersion, relaxed 32 placings, and has a work of separation of 5.14 J/m² for this one", "TiAl ends, before relaxing and in one cell of its face, in TiAl, TiAl at 2.3 Å", "TiAl's (101) is (111) on the fcc-like axes that are often used for it", "in the search, ferromagnetic Ni kept its bulk's structure throughout"], "other_endings": [], "bonding": "shortest distance across 2.27 Å (Ti–Ni, the film's atom first); contacts within 1.17 times their covalent radii and 0.7 Å of both atoms' shortest: Ti–Ni 21.6 per nm² at 2.27–2.96 Å, Al–Ni 19.2 per nm² at 2.30–2.86 Å", "structure": {"cell_A": [[4.906, 0.0, 0.0], [0.0, 8.497, 0.0], [0.0, 0.0, 34.56]], "symbols": "Ni Ni Ni Ni Ni Ni Ni Ni Ni Ni Ni Ni Ni Ni Ni Ni Ni Ni Ni Ni Ni Ni Ni Ni Ni Ni Ni Ni Ni Ni Ni Ni Ni Ni Ni Ni Ni Ni Ni Ni Ni Ni Ni Ni Ni Ni Ni Ni Ti Al Ti Al Ti Al Ti Al Ti Al Ti Al Ti Al Ti Al Ti Al Ti Al Ti Al Ti Al Ti Al Ti Al Ti Al", "substrate_atoms": 48, "positions_from_the_learned_potential_A": [[1.23, 0.71, 6.61], [0.0, 1.42, 8.61], [0.0, 0.0, 10.61], [1.23, 0.71, 12.61], [0.0, 1.42, 14.62], [0.0, 0.0, 16.62], [3.68, 0.71, 6.61], [2.45, 1.42, 8.61], [2.45, -0.0, 10.61], [3.68, 0.71, 12.61], [2.45, 1.42, 14.62], [2.45, -0.0, 16.62], [2.45, 2.83, 6.61], [1.23, 3.54, 8.61], [1.23, 2.12, 10.61], [2.45, 2.83, 12.61], [1.23, 3.54, 14.62], [1.23, 2.12, 16.62], [1.23, 4.96, 6.61], [0.0, 5.66, 8.61], [0.0, 4.25, 10.61], [1.23, 4.96, 12.61], [0.0, 5.66, 14.62], [0.0, 4.25, 16.62], [0.0, 2.83, 6.61], [3.68, 3.54, 8.61], [3.68, 2.12, 10.61], [0.0, 2.83, 12.61], [3.68, 3.54, 14.62], [3.68, 2.12, 16.62], [3.68, 4.96, 6.61], [2.45, 5.66, 8.61], [2.45, 4.25, 10.61], [3.68, 4.96, 12.61], [2.45, 5.66, 14.62], [2.45, 4.25, 16.62], [2.45, 7.08, 6.61], [1.23, 7.79, 8.61], [1.23, 6.37, 10.61], [2.45, 7.08, 12.61], [1.23, 7.79, 14.62], [1.23, 6.37, 16.62], [0.0, 7.08, 6.61], [3.68, 7.79, 8.61], [3.68, 6.37, 10.61], [0.0, 7.08, 12.61], [3.68, 7.79, 14.62], [3.68, 6.37, 16.62], [1.94, 2.82, 27.83], [4.41, 4.24, 27.95], [3.54, 2.83, 25.56], [1.08, 4.24, 25.58], [0.22, 2.83, 23.27], [2.68, 4.24, 23.27], [1.81, 2.82, 20.99], [4.28, 4.24, 21.0], [3.43, 2.87, 18.68], [1.02, 4.24, 18.67], [1.94, 5.66, 27.83], [4.41, 7.07, 27.95], [3.54, 5.66, 25.56], [1.08, 7.08, 25.58], [0.22, 5.66, 23.27], [2.68, 7.08, 23.27], [1.81, 5.66, 20.99], [4.27, 7.08, 20.98], [3.42, 5.62, 18.69], [0.95, 7.15, 18.72], [1.94, 8.49, 27.83], [4.41, 1.41, 27.95], [3.54, 8.49, 25.56], [1.08, 1.41, 25.58], [0.22, 8.49, 23.27], [2.68, 1.41, 23.27], [1.82, 8.49, 21.0], [4.27, 1.41, 20.98], [3.44, 8.49, 18.67], [0.95, 1.34, 18.72]], "relaxed_positions_A": [[1.23, 0.71, 6.61], [0.0, 1.42, 8.61], [0.0, 0.0, 10.61], [1.23, 0.7, 12.61], [0.03, 1.4, 14.61], [0.03, -0.0, 16.71], [3.68, 0.71, 6.61], [2.45, 1.42, 8.61], [2.45, 0.0, 10.61], [3.68, 0.72, 12.61], [2.44, 1.41, 14.61], [2.38, -0.0, 16.65], [2.45, 2.83, 6.61], [1.23, 3.54, 8.61], [1.23, 2.12, 10.61], [2.45, 2.83, 12.61], [1.22, 3.56, 14.6], [1.25, 2.2, 16.62], [1.23, 4.96, 6.61], [0.0, 5.66, 8.61], [0.0, 4.25, 10.61], [1.23, 4.96, 12.61], [-0.0, 5.66, 14.6], [-0.08, 4.25, 16.62], [0.0, 2.83, 6.61], [3.68, 3.54, 8.61], [3.68, 2.12, 10.61], [-0.0, 2.83, 12.61], [3.67, 3.52, 14.6], [3.7, 2.02, 16.6], [3.68, 4.96, 6.61], [2.45, 5.66, 8.61], [2.45, 4.25, 10.61], [3.68, 4.95, 12.61], [2.47, 5.67, 14.6], [2.46, 4.24, 16.65], [2.45, 7.08, 6.61], [1.23, 7.79, 8.61], [1.23, 6.37, 10.61], [2.46, 7.08, 12.61], [1.22, 7.76, 14.6], [1.25, 6.29, 16.61], [0.0, 7.08, 6.61], [3.68, 7.79, 8.61], [3.68, 6.37, 10.61], [-0.01, 7.08, 12.61], [3.68, 7.82, 14.6], [3.71, 6.45, 16.59], [1.94, 2.82, 27.86], [4.41, 4.23, 27.99], [3.54, 2.82, 25.59], [1.08, 4.24, 25.61], [0.22, 2.82, 23.3], [2.68, 4.24, 23.3], [1.81, 2.83, 20.99], [4.28, 4.24, 21.0], [3.41, 2.86, 18.69], [1.01, 4.24, 18.67], [1.94, 5.65, 27.86], [4.41, 7.07, 27.99], [3.54, 5.65, 25.59], [1.08, 7.07, 25.61], [0.22, 5.66, 23.3], [2.68, 7.07, 23.3], [1.8, 5.65, 20.98], [4.27, 7.06, 21.0], [3.42, 5.62, 18.69], [0.95, 7.14, 18.72], [1.94, 8.48, 27.86], [4.41, 1.4, 27.99], [3.54, 8.49, 25.59], [1.08, 1.41, 25.61], [0.22, 8.49, 23.3], [2.68, 1.41, 23.3], [1.82, 8.49, 21.02], [4.27, 1.42, 21.0], [3.43, 8.49, 18.73], [0.95, 1.34, 18.73]], "largest_force_eV_per_A": 0.016}, "run_times": ["structure search with the learned potential PET-MAD and D3 (78 atoms): 98 s on 16 vCPUs (AMD EPYC).", "r²SCAN+rVV10 relaxation of a slab in our DFT code, 3 runs (30 to 78 atoms): 33 to 1,570 s each on 16 vCPUs (AMD EPYC, Intel Xeon).", "r²SCAN+rVV10 single point of a slab in our DFT code, 3 runs (30 to 78 atoms): 28 to 1,413 s each on 16 vCPUs (AMD EPYC, Intel Xeon)."]}